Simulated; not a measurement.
{"formula": "Ce3Al4Si6", "space_group": "P-3m1", "property": "electric field gradients and quadrupole couplings", "method": {"name": "r²SCAN", "program": "dft", "known_error": "In our tests on 74 crystals, none a known magnet or with a U, 83 quadrupole couplings lay typically 10% from the measured ones, but small ones can be far off, and in four salts with nearly degenerate d orbitals Fe's Mössbauer splittings were mostly 1.6 to 3 times too large."}, "notes": ["The gradients are for atoms at rest. Vzz is the tensor's principal value of largest size. A coupling is the size of eQVzz/h, for the isotope's tabulated quadrupole moment Q (Stone, IAEA, INDC(NDS)-0833, 2021). A site's number counts its element's sites in the structure's order.", "Spin–orbit coupling is left out, which can move the gradients at and beside Ce. In our tests it moved some heavy elements' by next to nothing, and Bi's in Bi₂Se₃ by over half.", "The gradients are those of the magnetic state, whose order, uneven filling of the orbitals or slight distortion can give a site a gradient or an asymmetry that the structure's symmetry forbids. Where it makes a site's atoms differ, the largest is given. An NQR line leaves out the hyperfine field of that order, which would split it.", "The remaining notes are on the crystal's structure and ground state.", "r²SCAN leaves the 4f electron of trivalent Ce at the Fermi level, which can make an insulator a metal. A partly filled 4f shell has several states in r²SCAN, and a calculation can end in one that is up to 0.1 eV per atom above the lowest.", "r²SCAN can give a metal moments that are too large, or that the real one lacks, and can choose the wrong order."], "caution": "Some of these results are doubtful; see the notes after them.", "structure": {"cell": {"a": 4.167, "c": 18.148}, "sites": [["Ce", "1a", 0, 0, 0], ["Ce", "2c", 0, 0, 0.3888], ["Al", "2d", "1/3", "2/3", 0.1413], ["Al", "2d", "1/3", "2/3", 0.7557], ["Si", "2d", "1/3", "2/3", 0.2813], ["Si", "2d", "1/3", "2/3", 0.5038], ["Si", "2d", "1/3", "2/3", 0.8964]], "relaxed_in": "r²SCAN", "starting_structure": "a calculated one from the Materials Project"}, "values": {"sites": {"Ce1": {"Vzz_1e21_V_per_m2": null}, "Ce2": {"Vzz_1e21_V_per_m2": null}, "Al1": {"Vzz_1e21_V_per_m2": -0.32, "asymmetry": 0.05, "Vzz_axis": "along c (towards a neighbouring Si)", "isotope": "27Al", "quadrupole_coupling_size_MHz": 1.12, "highest_NQR_line_MHz": 0.336}, "Al2": {"Vzz_1e21_V_per_m2": -0.07, "asymmetry": 0.48, "Vzz_axis": "at 14° to its shortest bond (to Si)", "isotope": "27Al", "quadrupole_coupling_size_MHz": 0.244, "highest_NQR_line_MHz": 0.07}, "Si1": {"Vzz_1e21_V_per_m2": null}, "Si2": {"Vzz_1e21_V_per_m2": -3.24, "asymmetry": 0.01}, "Si3": {"Vzz_1e21_V_per_m2": -0.57, "asymmetry": 0.01}}}, "ground_state": {"method": "r²SCAN", "program": "dft", "energy_above_hull_meV_per_atom": 0, "magnetic_order": "ferromagnetic", "kind_of_order_is_decided_in_this_method": false}, "notes_on_the_results": {"notes": ["In 10²¹ V/m², Vzz comes out as +1.76 (asymmetry 0.30) at Ce1 and +1.12 (asymmetry 1.00) at Ce2. That isn't given as a value, since the f shell may be partly filled, and this calculation can't be relied on for which of its orbitals are filled.", "In 10²¹ V/m², Vzz comes out as −0.14 (asymmetry 0.54) at Si1. That isn't given as a value, since it changes much with the k-points.", "At Al1, a coarser mesh of k-points changes the gradient by 14%.", "At Al2, a coarser mesh of k-points changes the gradient by 26%.", "By Löwdin's projections, Al1's p orbital along the axis of Vzz holds 0.67 electrons, and the two across it 0.63 each on average; Al2's p orbital along the axis of Vzz holds 0.63 electrons, and the two across it 0.64 each on average. These counts move charge from anions to cations, so they compare only between sites with like neighbours, and to about 0.03 electron. In our tests an imbalance of under 0.2 electron followed the gradient poorly.", "At Si2 and Si3, a coarser mesh of k-points may change the gradient by up to a quarter, or by 0.04 × 10²¹ V/m² where it is small.", "Where the asymmetry is near 1, Vzz's sign and axis say little.", "The remaining notes are on the crystal's structure and ground state.", "The magnetic order is undecided, since the lowest states are too close to rank with confidence.", "A distortion to a lower symmetry shifts atoms by up to 0.01 Å, which is averaged out in the structure that is given."]}, "run_times": {"this_property": ["r²SCAN single point with electric field gradients, 2 runs (26 atoms, spin-polarised): 4.7 min (180 k-points) and 12 min (100 k-points) on 16 vCPUs (AMD EPYC).", "r²SCAN single point (26 atoms, 160 k-points, spin-polarised): 14 min on 16 vCPUs (AMD EPYC).", "Together these used 8.2 vCPU-hours."]}}